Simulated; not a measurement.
{"formula": "K6PbO5", "space_group": "I4mm", "property": "relaxed structure and formation energy", "method": {"name": "r²SCAN", "program": "our DFT code", "known_error": "On oxides and halides in our tests, it missed measured formation enthalpies by 0.07 eV per atom and volumes by 1% on average. Its competing phases and elements may have used any of our builds. Put on one zero, their energies agreed within 0.13 meV per atom in nine of ten, but about one magnetic run in fifty ended in another state."}, "notes": ["A learned potential took the relaxation's first steps, and DFT finished it. No distortion of lower symmetry was looked for, except any that an order of spins or orbitals brings, so the crystal may be unstable against one.", "The values with spin–orbit coupling rest on a further run, with no atom moved. All the others leave it out. In our tests on six compounds, our DFT code and VASP differed by 0.01 eV per atom on average in the coupling's effect on the formation energy.", "The hull is built from a list of measured and predicted phases of these elements, in the same method. Most of those were relaxed by a learned potential and then loosely by DFT, which in a few left the potential's cell as it was.", "Without spin–orbit coupling, which lowers free atoms of Tl, Pb, Bi and Po, the cohesive energy is too high.", "A label such as K1 counts that element's sites, in the structure's order.", "The formation energy is relative to bcc K, fcc Pb and O₂ molecules.", "The gap in r²SCAN is typically 20 to 30% too narrow, by our tests."], "structure": {"cell": {"a": 8.473, "c": 6.233}, "sites": [["K", "4b", 0, 0.5, 0], ["K", "8c", 0.1975, 0.1975, 0.122], ["Pb", "2a", 0, 0, 0.679], ["O", "2a", 0, 0, 0.3393], ["O", "8d", 0.2542, 0, 0.7685]], "relaxed_in": "r²SCAN", "before_relaxation": {"source": "a calculated one from the Open Quantum Materials Database", "space_group": "I4mm", "cell": {"a": 8.492, "c": 6.191}, "sites": [["K", "4b", 0, 0.5, 0], ["K", "8c", 0.197, 0.197, 0.1254], ["Pb", "2a", 0, 0, 0.6772], ["O", "2a", 0, 0, 0.3329], ["O", "8d", 0.2553, 0, 0.7683]]}}, "values": {"formation_energy_eV_per_atom": -1.308, "energy_above_hull_meV_per_atom": 38, "cohesive_energy_eV_per_atom": 3.15, "band_gap_eV": 1.94, "gap_is_direct": false, "least_direct_gap_eV": 2.01, "density_g_per_cm3": 3.87, "volume_Å3_per_atom": 18.64, "magnetic_order": "none", "formation_energy_with_spin_orbit_eV_per_atom": -1.29, "band_gap_with_spin_orbit_eV": 1.95, "least_direct_gap_with_spin_orbit_eV": 2.01, "dimensions_of_bonding": 3, "is_polar": true, "nearest_neighbours_Å": {"Pb–O": 2.12, "K–O": 2.53}, "neighbours": {"K1": "4 O (2 at 2.53 and 2 at 2.67 Å) [KO₄ tetrahedron, angles 102 to 111°]", "K2": "5 O (1 at 2.73, 2 at 2.75 and 2 at 2.81 Å) [distorted KO₅ square pyramid]", "Pb": "5 O (1 at 2.12 and 4 at 2.22 Å) [PbO₅ square pyramid]", "O1": "1 Pb at 2.12 Å and 4 K at 2.73 Å", "O2": "1 Pb at 2.22 Å and 6 K at 2.53 to 2.81 Å"}, "shortest_distances_of_other_pairs_Å": {"K–K": 3.12, "K–Pb": 3.64}, "lowest_mixture_of_other_formulas": [{"formula": "K4PbO4", "space_group": "P-1", "share_of_atoms": 0.75, "formation_energy_eV_per_atom": -1.406, "structure_is_from": "the Materials Project"}, {"formula": "K2O", "space_group": "Fm-3m", "share_of_atoms": 0.25, "formation_energy_eV_per_atom": -1.167, "structure_is_from": "the Materials Project"}], "energy_above_that_mixture_meV_per_atom": 38}, "notes_on_the_results": {"notes": ["Another structure of this formula, one built by analogy with a form of Na₆PbO₅, in space group Cmcm, lies 8 meV per atom below the crystal. That structure has a formation energy of −1.316 eV per atom and 18.6 Å³ per atom, and is listed with 24 atoms in its primitive cell. On its own mesh of k-points, that structure's gap is 1.9 eV in r²SCAN.", "No moments survive from a start with parallel spins.", "The band gap is indirect, from the zone-boundary point k = (0.5, 0.5, 0) to Γ. The least direct gap lies at Γ. Here k is in the reciprocal axes of the conventional cell."]}, "run_times": {"relaxation_and_ground_state": ["The learned potential PET-MAD, first guess at the structure, which DFT may not use (12 atoms): 10 s on 4 vCPUs (Intel Xeon).", "Our DFT code, r²SCAN single point, 3 runs (12 atoms): from 6 s (32 k-points) to 15 s (192 k-points) on 4 vCPUs (Intel Xeon), summing to 36 s.", "Our DFT code, r²SCAN relaxation (12 atoms, 45 k-points, 5 steps): 10 s on 4 vCPUs (Intel Xeon).", "Our DFT code, r²SCAN single point with band energies, 2 runs (12 atoms, 45 k-points): 11 s (bands at 7 k-points) and 12 s (bands at 36 k-points) on 4 vCPUs (Intel Xeon).", "Our DFT code, r²SCAN+SOC single point with band energies (12 atoms, 32 k-points, bands at 9 k-points): 9 s on 16 vCPUs (Intel Xeon).", "Together these used 7.7 vCPU-minutes."]}}